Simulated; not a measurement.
{"formula": "CuAuNb2S4", "space_group": "P-3m1", "property": "spin–orbit splittings at the band edges", "method": {"name": "r²SCAN with spin–orbit coupling", "program": "dft", "known_error": "In our tests on 11 semiconductors with no atom heavier than tellurium, r²SCAN's split-off energies were typically 5% under the measured ones (in Carrier and Wei, arXiv:cond-mat/0403409), while its gaps are usually too narrow, and its spin splittings have had only one test against measurement (Sakano et al., arXiv:1205.3005)."}, "notes": ["The bands, and so the gap, were made self-consistent with spin–orbit coupling, with no atom moved.", "The remaining notes are on the crystal's structure and ground state.", "r²SCAN puts Cu's and Ag's filled d levels too high, so such a compound's gap is typically 0.6 to 1.1 eV too narrow, and can close.", "With spin–orbit coupling a gap in r²SCAN is usually too narrow, so it needn't be nearer the real one than the gap without."], "values": {"r²SCAN_gap_without_the_coupling_eV": 0.1, "r²SCAN_gap_with_the_coupling_eV": 0.0}, "structure": {"cell": {"a": 3.353, "c": 15.095}, "sites": [["Cu", "1a", 0, 0, 0], ["Au", "1b", 0, 0, 0.5], ["Nb", "2d", "1/3", "2/3", 0.2445], ["S", "2c", 0, 0, 0.1418], ["S", "2c", 0, 0, 0.3463]], "relaxed_in": "r²SCAN", "starting_structure": "a calculated one from the Open Quantum Materials Database"}, "ground_state": {"method": "r²SCAN", "program": "dft", "energy_above_hull_meV_per_atom": 56, "magnetic_order": "none"}, "notes_on_the_results": {"notes": ["With the coupling any gap is under 0.05 eV in this functional, so there are no band edges to tell of.", "HSE06 with the coupling keeps a gap, of 0.30 eV."]}, "run_times": {"this_property": ["r²SCAN+SOC single point with band energies (8 atoms, 144 k-points, with a search for the band edges over many further k-points): 10 s on 16 vCPUs (AMD EPYC)."]}}